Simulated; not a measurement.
{"material": "amorphous SiO₂/largely crystalline HfO₂ with an oxide layer of 75% W and 25% Y", "family": "dipole layers between amorphous silica and largely crystalline hafnia", "design": {"dopant": "Y", "codopant": "W", "share": 75}, "added_cations_1e14_per_cm2": {"W": 5.44, "Y": 1.81}, "method": "Learned potentials made this structure. NEP89 quenched the two films, and PET-MAD relaxed them, and then, with every mass set to 25 u, melted the middle of the stack at 5000 K, held it at 3200 K for 4.5 ps, cooled it to 1400 K in 9 ps and then to 100 K, and relaxed it. r²SCAN at 500 eV (PAW, Γ point, dipole correction) then relaxed it for up to 12 steps, towards 0.12 eV/Å. Atoms tagged 0 stayed where the potentials put them, and those tagged 2 moved as one body. The undoped stacks' and crystalline oxides' values were calculated beforehand in the DFT code, with the same PAW files. A threshold shift is the vacuum step of a blank, which is the same stack with a layer of HfO₂, less this stack's.", "check_against_measurements": "This method missed its check: for six elements, differences between mean shifts were 0.32 V off, where 0.25 was allowed and predicting no change gives 0.44. That supports a large change's direction, and not its size. The other quantities are unchecked. No measured shift was compared for W. Measured with Y alone, in other stacks: −0.14 V for 0.1 nm of its oxide, and −0.22 V for 0.7 nm (Zheng et al., IEEE Transactions on Electron Devices, 2022).", "limits": "There is no silicon channel, gate metal or fixed charge, and the layer was put at the interface by hand. The potentials have no explicit long-range electrostatics. PET-MAD's energies favour large dipoles more than r²SCAN's do, so it probably exaggerates differences between layers. The slab's free faces can set its gap. The melt's height is fixed by an assumed volume for each oxide, which the added thickness mostly repeats.", "note": "This is one small glass. Its step scatters from glass to glass by 0.6 to 1.2 V, depending on the layer, so only the mean of many is a prediction. A state's shares are as the DFT code divides it among the atoms, and another division would give other shares.", "zero_of_the_shifts": "The blank only adds HfO₂ to HfO₂, which should shift nothing, yet its vacuum step lies 0.26 ± 0.05 V from that of the stack with no layer, for an unknown cause. So the zero of these shifts is unsure by about that much, and those from the blank were mostly more negative than the measured ones. This layer's mean shift is negative from the blank and positive from the stack with no layer, so the calculation doesn't show which way it moves a threshold.", "threshold_shift_of_all_cells_V": {"mean": -0.235, "standard_error": 0.076, "cells": 127, "mean_from_the_stack_with_no_layer": 0.027}, "r2SCAN": {"vacuum_step_hafnia_less_silica_eV": -0.747, "slab_gap_eV": 2.916, "highest_filled_state_shares": {"O": 0.96, "Si": 0.0, "Hf": 0.04, "W": 0.0, "Y": 0.0}, "lowest_empty_state_shares": {"O": 0.39, "Si": 0.0, "Hf": 0.06, "W": 0.54, "Y": 0.0}, "threshold_shift_V": -1.078, "largest_force_left_eV_per_angstrom": 0.099, "dopants": {"W": {"effective_coordination_number": 4.56, "oxygen_bond_angstrom": 1.837, "share_of_its_oxygens_on_Si": 0.03, "share_of_its_oxygens_on_Hf": 0.62}, "Y": {"effective_coordination_number": 4.87, "oxygen_bond_angstrom": 2.205, "share_of_its_oxygens_on_Si": 0.1, "share_of_its_oxygens_on_Hf": 0.3}}, "Si_O_Si_bridges": 47, "oxygens_on_one_Si": 2, "O_O_bonds": 0}, "structure_from_the_learned_potentials": {"cell_angstrom": [10.5, 10.5, 30.0], "elements": "O Si O O O O O O Si Si O O O Si O O O Si O O Si O O O Si Si O Si Si Si Si O O O O O O Si Si O Si O Si O O O O O Si Si O O O Si O O O Si O O Si O Si O O Si Si O O O O O Hf O O O Hf O O O O O O O O O Hf O Hf O O O O O O O Hf O O O O O Hf O Hf O O O Hf O Hf Hf Hf O O O Hf O Hf Hf O O O Hf Hf O Hf O Hf O O Hf O O O Hf O Hf Hf Hf O Hf O O W O O O Y O O O O O O O W O O W O O W O O O Y O W W O O O", "tags": "11000011000111110101000110110001100010001001010111000100100101010110100021211122221122221212212211122111121222221212111121122122212211111212211111111111111111111111111111111", "positions_angstrom": [[0.034, 2.35, 10.062], [0.7, 1.204, 9.12], [7.84, 9.416, 5.527], [8.157, 5.403, 7.317], [1.144, 0.239, 5.774], [3.814, 4.537, 5.515], [6.787, 8.804, 10.102], [6.787, 0.945, 9.553], [5.002, 1.686, 6.05], [2.759, 5.348, 6.477], [5.724, 2.92, 5.304], [4.896, 1.539, 12.058], [4.609, 10.205, 10.052], [4.5, 10.496, 11.67], [7.809, 5.181, 11.431], [5.543, 4.291, 12.088], [7.448, 3.324, 8.825], [9.418, 5.275, 11.162], [1.737, 1.59, 7.896], [2.978, 10.216, 12.198], [8.158, 5.497, 5.689], [0.932, 2.723, 5.576], [3.029, 6.828, 5.896], [9.441, 5.092, 9.55], [9.738, 8.304, 11.575], [9.995, 9.21, 8.58], [9.732, 8.562, 9.999], [10.192, 2.451, 11.678], [6.322, 9.556, 6.093], [4.019, 7.942, 6.511], [8.679, 4.283, 8.367], [5.483, 5.683, 9.821], [10.003, 6.697, 11.734], [1.177, 5.092, 6.376], [6.14, 9.698, 7.711], [0.122, 8.522, 5.531], [10.317, 4.111, 11.865], [4.744, 5.787, 8.373], [5.435, 4.437, 5.758], [9.903, 0.354, 8.629], [6.24, 5.548, 11.281], [5.652, 0.36, 5.433], [0.051, 3.935, 6.154], [0.463, 9.224, 12.171], [9.838, 3.474, 7.549], [5.006, 2.959, 9.924], [8.956, 8.503, 7.567], [1.519, 0.199, 10.122], [1.433, 0.002, 11.731], [6.177, 2.326, 8.955], [4.578, 7.365, 7.948], [5.369, 8.294, 5.68], [9.338, 4.465, 5.2], [6.71, 8.498, 11.704], [8.583, 6.984, 5.289], [2.973, 9.179, 6.421], [3.144, 3.433, 12.095], [1.333, 9.26, 6.378], [5.412, 1.902, 7.595], [6.306, 6.006, 20.816], [9.041, 8.372, 5.945], [6.103, 7.009, 11.97], [1.845, 1.586, 6.276], [8.262, 8.626, 12.218], [5.596, 4.886, 7.32], [4.644, 3.041, 11.512], [6.064, 10.007, 9.291], [3.397, 1.702, 5.867], [8.784, 2.11, 12.354], [3.217, 5.222, 8.06], [0.969, 8.95, 7.934], [6.674, 5.241, 5.06], [6.496, 7.744, 24.514], [3.48, 3.913, 15.153], [10.452, 6.006, 24.887], [4.019, 6.101, 16.9], [2.083, 7.676, 20.898], [0.208, 7.683, 19.765], [2.394, 9.502, 24.935], [5.199, 9.494, 24.884], [2.712, 4.247, 23.111], [10.493, 4.258, 22.924], [3.804, 9.039, 21.183], [3.943, 2.488, 21.205], [2.394, 5.996, 24.929], [7.968, 0.748, 23.123], [6.494, 0.745, 24.511], [7.64, 9.498, 24.94], [0.001, 4.165, 20.853], [10.499, 0.749, 22.927], [9.728, 9.162, 17.831], [10.444, 2.509, 24.878], [2.718, 0.747, 23.119], [6.27, 1.228, 14.691], [5.249, 7.739, 22.926], [7.971, 7.752, 23.13], [5.627, 0.293, 16.216], [7.067, 8.514, 19.666], [3.446, 1.11, 19.1], [5.242, 4.244, 22.918], [2.388, 2.501, 24.929], [4.302, 3.972, 18.952], [6.636, 7.924, 17.85], [8.698, 0.916, 18.922], [3.002, 4.336, 17.24], [0.001, 7.763, 22.935], [1.331, 5.673, 21.003], [7.965, 4.253, 23.118], [3.832, 5.996, 23.401], [7.635, 2.498, 24.929], [9.083, 6.002, 23.414], [1.245, 4.25, 24.507], [3.07, 4.352, 20.599], [5.248, 0.74, 22.923], [1.335, 9.615, 21.055], [5.197, 5.99, 24.879], [5.497, 7.787, 20.761], [0.983, 3.266, 14.231], [10.264, 9.634, 19.713], [7.654, 5.025, 19.89], [5.193, 2.497, 24.876], [7.633, 4.073, 15.911], [7.063, 3.047, 19.929], [1.25, 7.752, 24.517], [1.245, 0.751, 24.512], [3.727, 6.238, 21.233], [3.834, 9.497, 23.406], [7.64, 5.995, 24.938], [9.078, 2.502, 23.404], [4.897, 7.585, 18.84], [10.45, 9.51, 24.898], [3.829, 2.498, 23.4], [1.413, 5.438, 16.67], [9.161, 2.504, 21.262], [8.894, 10.116, 21.132], [0.55, 6.044, 18.47], [1.509, 2.788, 20.989], [6.49, 4.246, 24.506], [2.299, 0.949, 20.737], [9.087, 9.502, 23.418], [2.719, 7.75, 23.122], [5.204, 2.178, 19.427], [7.394, 6.01, 18.095], [9.158, 5.822, 14.566], [8.027, 1.195, 20.485], [3.577, 0.485, 16.19], [2.419, 7.087, 18.836], [0.979, 0.685, 19.123], [0.6, 6.823, 15.092], [9.768, 8.788, 15.017], [4.999, 8.771, 16.706], [1.84, 4.451, 18.956], [7.472, 9.637, 16.65], [1.965, 5.784, 13.645], [5.643, 9.544, 12.368], [2.728, 9.43, 18.098], [2.229, 0.649, 17.41], [6.309, 0.693, 20.446], [9.671, 4.654, 19.06], [2.408, 4.068, 13.736], [0.815, 1.392, 12.314], [9.027, 1.094, 15.563], [9.332, 9.964, 16.241], [5.787, 1.551, 17.657], [0.764, 0.152, 16.478], [2.209, 2.456, 17.184], [7.912, 2.441, 14.304], [9.687, 6.541, 16.97], [8.187, 5.768, 16.079], [3.465, 7.802, 17.343], [6.96, 6.997, 15.791], [2.29, 7.958, 16.0], [9.009, 5.57, 21.287]]}, "structure_after_r2SCAN": {"cell_angstrom": [10.5, 10.5, 30.0], "elements": "O Si O O O O O O Si Si O O O Si O O O Si O O Si O O O Si Si O Si Si Si Si O O O O O O Si Si O Si O Si O O O O O Si Si O O O Si O O O Si O O Si O Si O O Si Si O O O O O Hf O O O Hf O O O O O O O O O Hf O Hf O O O O O O O Hf O O O O O Hf O Hf O O O Hf O Hf Hf Hf O O O Hf O Hf Hf O O O Hf Hf O Hf O Hf O O Hf O O O Hf O Hf Hf Hf O Hf O O W O O O Y O O O O O O O W O O W O O W O O O Y O W W O O O", "tags": "11000011000111110101000110110001100010001001010111000100100101010110100021211122221122221212212211122111121222221212111121122122212211111212211111111111111111111111111111111", "positions_angstrom": [[0.114, 2.385, 10.007], [0.717, 1.187, 9.108], [7.84, 9.416, 5.527], [8.157, 5.403, 7.317], [1.144, 0.239, 5.774], [3.814, 4.537, 5.515], [6.784, 8.782, 10.097], [6.807, 0.925, 9.542], [5.002, 1.686, 6.05], [2.759, 5.348, 6.477], [5.724, 2.92, 5.304], [4.91, 1.516, 12.019], [4.614, 10.188, 10.038], [4.507, 10.476, 11.656], [7.812, 5.154, 11.446], [5.523, 4.268, 12.058], [7.448, 3.324, 8.825], [9.42, 5.271, 11.164], [1.737, 1.59, 7.896], [2.985, 10.207, 12.184], [8.158, 5.497, 5.689], [0.932, 2.723, 5.576], [3.029, 6.828, 5.896], [9.424, 5.096, 9.551], [9.738, 8.305, 11.566], [9.995, 9.21, 8.58], [9.72, 8.567, 9.992], [10.238, 2.459, 11.604], [6.322, 9.556, 6.093], [4.019, 7.942, 6.511], [8.679, 4.283, 8.367], [5.488, 5.676, 9.816], [10.008, 6.699, 11.706], [1.177, 5.092, 6.376], [6.14, 9.698, 7.711], [0.122, 8.522, 5.531], [10.346, 4.112, 11.834], [4.744, 5.787, 8.373], [5.435, 4.437, 5.758], [9.903, 0.354, 8.629], [6.241, 5.526, 11.278], [5.652, 0.36, 5.433], [0.051, 3.935, 6.154], [0.482, 9.209, 12.14], [9.838, 3.474, 7.549], [5.025, 2.942, 9.882], [8.956, 8.503, 7.567], [1.525, 0.175, 10.103], [1.445, -0.01, 11.713], [6.2, 2.303, 8.942], [4.578, 7.365, 7.948], [5.369, 8.294, 5.68], [9.338, 4.465, 5.2], [6.713, 8.478, 11.7], [8.583, 6.984, 5.289], [2.973, 9.179, 6.421], [3.124, 3.373, 11.912], [1.333, 9.26, 6.378], [5.412, 1.902, 7.595], [6.631, 6.016, 20.528], [9.041, 8.372, 5.945], [6.115, 6.986, 11.967], [1.845, 1.586, 6.276], [8.264, 8.622, 12.208], [5.596, 4.886, 7.32], [4.659, 3.006, 11.454], [6.071, 9.992, 9.292], [3.397, 1.702, 5.867], [8.808, 2.103, 12.187], [3.217, 5.222, 8.06], [0.969, 8.95, 7.934], [6.674, 5.241, 5.06], [6.828, 7.742, 24.214], [3.691, 3.884, 14.897], [10.784, 6.003, 24.587], [4.341, 6.089, 16.623], [2.387, 7.667, 20.641], [0.533, 7.682, 19.477], [2.726, 9.499, 24.634], [5.531, 9.491, 24.583], [3.044, 4.244, 22.81], [10.825, 4.255, 22.624], [4.118, 9.037, 20.894], [4.266, 2.488, 20.909], [2.726, 5.993, 24.628], [8.3, 0.745, 22.823], [6.826, 0.742, 24.21], [7.972, 9.496, 24.64], [0.33, 4.147, 20.555], [10.831, 0.746, 22.627], [9.968, 9.172, 17.582], [10.776, 2.506, 24.578], [3.05, 0.744, 22.819], [6.465, 1.196, 14.418], [5.581, 7.736, 22.625], [8.303, 7.749, 22.829], [5.851, 0.27, 15.948], [7.383, 8.523, 19.38], [3.764, 1.074, 18.826], [5.574, 4.241, 22.618], [2.72, 2.498, 24.629], [4.597, 3.974, 18.671], [6.933, 7.949, 17.571], [9.003, 0.967, 18.593], [3.285, 4.337, 16.977], [0.333, 7.76, 22.634], [1.645, 5.67, 20.718], [8.297, 4.25, 22.817], [4.164, 5.993, 23.101], [7.967, 2.495, 24.629], [9.415, 5.999, 23.113], [1.577, 4.248, 24.207], [3.385, 4.348, 20.321], [5.58, 0.738, 22.622], [1.646, 9.601, 20.783], [5.529, 5.987, 24.579], [5.819, 7.794, 20.468], [1.09, 3.302, 14.149], [10.583, 9.622, 19.445], [7.97, 5.026, 19.616], [5.525, 2.494, 24.576], [7.81, 4.101, 15.725], [7.359, 3.053, 19.631], [1.582, 7.749, 24.217], [1.577, 0.748, 24.212], [4.047, 6.234, 20.936], [4.166, 9.494, 23.106], [7.972, 5.992, 24.638], [9.41, 2.499, 23.104], [5.21, 7.591, 18.562], [10.782, 9.507, 24.598], [4.161, 2.495, 23.099], [1.707, 5.448, 16.4], [9.469, 2.508, 20.956], [9.196, 10.135, 20.816], [0.835, 6.047, 18.197], [1.835, 2.777, 20.706], [6.822, 4.243, 24.206], [2.619, 0.932, 20.459], [9.419, 9.499, 23.118], [3.051, 7.747, 22.822], [5.5, 2.178, 19.129], [7.706, 6.038, 17.834], [9.446, 5.753, 14.371], [8.334, 1.213, 20.16], [3.809, 0.46, 15.874], [2.733, 7.068, 18.558], [1.279, 0.681, 18.863], [0.844, 6.862, 14.865], [9.993, 8.797, 14.783], [5.267, 8.75, 16.422], [2.126, 4.452, 18.689], [7.723, 9.67, 16.395], [2.128, 5.778, 13.404], [5.63, 9.51, 12.357], [3.035, 9.426, 17.836], [2.513, 0.627, 17.146], [6.617, 0.696, 20.116], [9.973, 4.652, 18.77], [2.509, 4.057, 13.573], [0.83, 1.391, 12.272], [9.27, 1.117, 15.32], [9.586, 9.992, 16.002], [6.047, 1.572, 17.344], [1.009, 0.172, 16.236], [2.544, 2.438, 16.982], [8.061, 2.473, 14.162], [9.97, 6.565, 16.727], [8.45, 5.767, 15.866], [3.748, 7.772, 17.076], [7.268, 7.027, 15.523], [2.583, 7.944, 15.725], [9.332, 5.563, 20.987]]}, "run_times": ["melt and quench of 2 cells with the learned potential PET-MAD, 64 runs (173 atoms): 2,105 to 6,368 s each on 4 vCPUs (AMD EPYC, Intel Xeon).", "r²SCAN relaxation, 128 runs (173 atoms): 142 to 796 s each on 16 vCPUs (AMD EPYC, Intel Xeon).", "HSE06 single point, 4 runs (173 atoms): 520 to 941 s each on 16 vCPUs (AMD EPYC, Intel Xeon)."]}